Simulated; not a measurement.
{"formula": "Hf2SnB", "space_group": "R-3m", "property": "relaxed structure and formation energy", "method": {"name": "r²SCAN", "program": "dft", "known_error": "On alloys and other crystals with few anions or none in our tests, it missed measured formation enthalpies by 0.05 eV per atom and volumes by 1.5% on average. Its competing phases and elements may have used any of our builds. Put on one zero, their energies agreed within 0.13 meV per atom in nine of ten, but about one magnetic run in fifty ended in another state."}, "notes": ["A learned potential took the relaxation's first steps, and DFT finished it. No distortion of lower symmetry was looked for, except any that an order of spins or orbitals brings, so the crystal may be unstable against one.", "The values with spin–orbit coupling rest on a further run, with no atom moved. All the others leave it out.", "The hull is built from a list of measured and predicted phases of these elements, in the same method. Most of those were relaxed by a learned potential and then loosely by DFT, which in a few left the potential's cell as it was.", "In our tests the cohesive energies of 22 transition metals missed by 0.4 eV per atom on average, and a compound carries its elements' errors in proportion.", "The states at the Fermi level are averaged over about 0.1 eV.", "Our list of phases has no other structure of this formula, so none was compared.", "r²SCAN puts grey tin, the reference for Sn, about 0.1 eV per atom too far below white tin, the metal (against the real difference in Mehl et al., arXiv:2010.07168). So a metal's formation energy can be about 0.1 eV too high for each Sn atom, as our fit to measured intermetallics also finds, with a wide scatter. That changes its energy above the hull only where elemental Sn is a competing phase."], "structure": {"cell": {"a": 3.437, "c": 21.928}, "sites": [["Hf", "6c", 0, 0, 0.2237], ["Sn", "3a", 0, 0, 0], ["B", "3b", 0, 0, 0.5]], "relaxed_in": "r²SCAN", "before_relaxation": {"source": "a calculated one from the Alexandria database", "space_group": "R-3m", "cell": {"a": 3.445, "c": 22.118}, "sites": [["Hf", "6c", 0, 0, 0.2233], ["Sn", "3a", 0, 0, 0], ["B", "3b", 0, 0, 0.5]]}}, "values": {"formation_energy_eV_per_atom": -0.6, "energy_above_hull_meV_per_atom": 110, "cohesive_energy_eV_per_atom": 6.14, "band_gap_eV": 0.0, "states_at_fermi_level_per_eV_per_atom": 0.24, "unenhanced_sommerfeld_coefficient_mJ_per_K2_per_mol_of_atoms": 0.56, "density_g_per_cm3": 10.8, "volume_Å3_per_atom": 18.7, "magnetic_order": "none", "formation_energy_with_spin_orbit_eV_per_atom": -0.602, "band_gap_with_spin_orbit_eV": 0.0, "states_at_fermi_level_with_spin_orbit_per_eV_per_atom": 0.24, "dimensions_of_bonding": 3, "is_polar": false, "nearest_neighbours_Å": {"Hf–B": 2.35, "Hf–Sn": 3.12}, "neighbours": {"Hf": "3 B at 2.35 Å, 3 Sn at 3.12 Å and 9 Hf (3 at 3.19 and 6 at 3.44 Å)", "Sn": "6 Hf at 3.12 Å and 6 Sn at 3.44 Å [cuboctahedron]", "B": "6 Hf at 2.35 Å [BHf₆ octahedron, angles 86 to 94°]"}, "lowest_mixture_of_other_formulas": [{"formula": "Hf5Sn3B", "space_group": "P6_3/mcm", "share_of_atoms": 0.75, "formation_energy_eV_per_atom": -0.59, "structure_is_by_analogy": true}, {"formula": "HfB2", "space_group": "P6/mmm", "share_of_atoms": 0.25, "formation_energy_eV_per_atom": -1.07, "structure_is_from": "the Materials Project"}], "energy_above_that_mixture_meV_per_atom": 110}, "notes_on_the_results": {"notes": ["The formation energy is relative to hcp Hf, grey Sn and α-rhombohedral B.", "No lower state came from starting with parallel spins."]}, "run_times": {"relaxation_and_ground_state": ["The learned potential PET-MAD, first guess at the structure, which DFT may not use (4 atoms): 11 s on 4 vCPUs (AMD EPYC).", "r²SCAN single point, 4 runs (4 atoms): from 6 s (400 k-points, light settings) to 10 s (400 k-points, spin-polarised, light settings) on 4 vCPUs (Intel Xeon), summing to 34 s.", "r²SCAN relaxation (4 atoms, 578 k-points, 5 steps): 13 s on 4 vCPUs (Intel Xeon).", "r²SCAN relaxation (4 atoms, 3,200 k-points, 5 steps): 18 s on 16 vCPUs (Intel Xeon).", "r²SCAN single point with band energies (4 atoms, 722 k-points, bands at 319 k-points): 19 s on 4 vCPUs (Intel Xeon).", "r²SCAN single point with density of states (4 atoms, 2,646 k-points): 26 s on 4 vCPUs (Intel Xeon).", "r²SCAN+SOC single point with density of states (4 atoms, 2,646 k-points): 26 s on 16 vCPUs (Intel Xeon).", "Together these used 19 vCPU-minutes."]}}